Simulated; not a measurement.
{"material": "amorphous DyLaO₃ on monolayer MoS₂", "family": "amorphous insulators on monolayer channels", "design": {"channel": "MoS2", "host": "Dy", "guest": "La", "share": 0.5, "nitrogen": 0}, "what": "one cell of amorphous DyLaO₃", "formula": "Dy19La19O57", "method": "Quenched from the melt with the learned potential PET-MAD, which also gave the vibrations, and relaxed with its cell in r²SCAN (our DFT code). The gap with vibrations is from one snapshot, so its difference from the gap at rest is noisy. A gap is at Γ. It passes over one filled level for every 20 anions, and up to as many empty ones that are spread over fewer than ten atoms. The optical permittivity is from r²SCAN in VASP.", "check_against_measurements": {"summary": "This method failed its check, against 20 barriers for holes by photoemission on MoS₂ and WS₂ of one or more layers. A change of insulator was 1.31 eV off (root mean square), where 0.5 was allowed and predicting no change gives 1.28. The values were 1.0 eV off, and the worst, one each of TiO₂ and ZnO, 2.5 eV. Three changes of channel on silica were 0.95 eV off, against 0.57. Six conduction edges by internal photoemission were from 0.4 eV too low to 1.4 eV too high. These figures are from before hydrogen was tethered to the anions in the melt. The channel's gap, which the barrier for electrons subtracts, is unchecked, as are the density, the permittivity and the bonds.", "properties": {}}, "known_limit": "Where our DFT code holds a lanthanide's 4f shell in the core, it uses pslibrary's PAW files with an added f projector. That projector was set by agreement with VASP, so a repeat in VASP isn't wholly independent.", "caveats": ["The learned potential treated Dy as Y. DFT has Dy with its 4f shell in the core, so the edges leave out any 4f levels.", "By our own rule, a cell is partly crystallised if its cations' strongest Bragg peak is over half a perfect crystal's. Glassy ones have 0.15 to 0.4 of it, and some lie between.", "The hybrid's gaps of these glasses can miss those of real films by about 2 eV either way. Silica's is 9.9 eV against a measured 8.9 (Afanas'ev and Stesmans, 2000)."], "quench_ps": 14.4, "partly_crystallised": false, "density_g_cm3": 6.865, "optical_permittivity_zz": 3.933, "gap_ev": {"r2scan": 3.673, "hse06": 4.637, "dielectric_dependent_pbe0": 5.409, "dielectric_dependent_pbe0_with_vibrations": 5.274}, "cations": {"Dy": {"anions_around": 5.947, "median_bond_angstrom": 2.264}, "La": {"anions_around": 6.053, "median_bond_angstrom": 2.427}}, "largest_force_left_ev_angstrom": 0.04, "structure_from_learned_potential": {"lattice_angstrom": [[11.738, 0.0, 0.0], [0.0, 11.738, 0.0], [0.0, 0.0, 11.738]], "sites_fractional": [["Dy", 0.6453, 0.0459, 0.4547], ["O", 0.0287, 0.3988, 0.0972], ["Dy", 0.6417, 0.5916, 0.3005], ["Dy", 0.4994, 0.1319, 0.6901], ["O", 0.9242, 0.7428, 0.1974], ["Dy", 0.8928, 0.4959, 0.7833], ["Dy", 0.8065, 0.2533, 0.5973], ["O", 0.4815, 0.706, 0.3328], ["O", 0.615, 0.0036, 0.8149], ["La", 0.9844, 0.8068, 0.8699], ["O", 0.1495, 0.0037, 0.6446], ["O", 0.1505, 0.1497, 0.9718], ["O", 0.2994, 0.757, 0.6138], ["La", 0.1118, 0.6539, 0.5864], ["O", 0.2145, 0.9685, 0.361], ["Dy", 0.4173, 0.6546, 0.7174], ["O", 0.1827, 0.2263, 0.4403], ["Dy", 0.7054, 0.314, 0.3235], ["O", 0.4627, 0.9648, 0.2913], ["O", 0.9281, 0.9964, 0.8182], ["O", 0.9794, 0.3483, 0.8577], ["La", 0.9148, 0.5583, 0.1051], ["O", 0.8026, 0.16, 0.4204], ["La", 0.1507, 0.4359, 0.9105], ["Dy", 0.6508, 0.5142, 0.5992], ["La", 0.8227, 0.8062, 0.4152], ["O", 0.7953, 0.5356, 0.9453], ["La", 0.6301, 0.6503, 0.956], ["O", 0.2863, 0.3602, 0.0138], ["O", 0.546, 0.4399, 0.3118], ["O", 0.6191, 0.6421, 0.7411], ["La", 0.4294, 0.3961, 0.1437], ["O", 0.22, 0.7085, 0.3984], ["O", 0.6664, 0.1413, 0.6143], ["Dy", 0.3563, 0.3863, 0.6868], ["O", 0.4425, 0.7689, 0.0262], ["O", 0.4675, 0.8235, 0.7763], ["O", 0.23, 0.4923, 0.563], ["La", 0.5487, 0.1055, 0.163], ["La", 0.0729, 0.1379, 0.7827], ["O", 0.3696, 0.054, 0.8104], ["O", 0.9716, 0.4804, 0.6085], ["Dy", 0.7726, 0.0264, 0.9149], ["O", 0.1967, 0.3069, 0.7422], ["O", 0.9692, 0.9339, 0.3644], ["Dy", 0.1026, 0.3515, 0.56], ["O", 0.7304, 0.9406, 0.2886], ["O", 0.3833, 0.0421, 0.0493], ["La", 0.667, 0.8389, 0.7184], ["O", 0.7797, 0.8151, 0.9246], ["O", 0.5123, 0.2459, 0.0347], ["O", 0.7407, 0.4017, 0.723], ["Dy", 0.087, 0.7965, 0.2985], ["O", 0.7539, 0.3926, 0.4876], ["O", 0.1933, 0.8331, 0.8624], ["O", 0.2831, 0.4785, 0.2507], ["O", 0.7134, 0.8932, 0.5449], ["Dy", 0.8719, 0.0793, 0.2618], ["O", 0.775, 0.2073, 0.9242], ["La", 0.0741, 0.0651, 0.4743], ["O", 0.3087, 0.5523, 0.8201], ["O", 0.5565, 0.4906, 0.0199], ["O", 0.0383, 0.4122, 0.3894], ["O", 0.4688, 0.2858, 0.8051], ["La", 0.6381, 0.3426, 0.9062], ["La", 0.3608, 0.8565, 0.4322], ["O", 0.961, 0.683, 0.7323], ["Dy", 0.7899, 0.8525, 0.1209], ["La", 0.3704, 0.1584, 0.4116], ["O", 0.5684, 0.1837, 0.3453], ["Dy", 0.2873, 0.9113, 0.7231], ["O", 0.4132, 0.255, 0.5738], ["Dy", 0.4775, 0.9364, 0.9274], ["Dy", 0.3458, 0.198, 0.9388], ["O", 0.18, 0.8356, 0.1394], ["O", 0.3244, 0.2081, 0.2234], ["Dy", 0.8953, 0.5138, 0.4329], ["O", 0.9826, 0.6867, 0.4392], ["O", 0.988, 0.2039, 0.6096], ["O", 0.7251, 0.6292, 0.4664], ["O", 0.6672, 0.7075, 0.1539], ["O", 0.8723, 0.0127, 0.0785], ["O", 0.4682, 0.521, 0.5932], ["La", 0.1457, 0.3291, 0.251], ["O", 0.6174, 0.9426, 0.0617], ["O", 0.0418, 0.1513, 0.217], ["O", 0.4553, 0.007, 0.5453], ["La", 0.2082, 0.0409, 0.1489], ["La", 0.2475, 0.7142, 0.0045], ["Dy", 0.5177, 0.8218, 0.1872], ["O", 0.7804, 0.2245, 0.1798], ["La", 0.352, 0.5528, 0.4091], ["O", 0.0649, 0.6251, 0.9725], ["O", 0.7981, 0.4901, 0.2657], ["La", 0.9393, 0.2327, 0.0365]]}, "structure_after_r2scan": {"lattice_angstrom": [[11.57, 0.208, 0.084], [0.208, 11.648, 0.482], [0.084, 0.482, 11.94]], "sites_fractional": [["Dy", 0.6522, 0.0551, 0.4556], ["O", 0.009, 0.4013, 0.0838], ["Dy", 0.6439, 0.5927, 0.3035], ["Dy", 0.4994, 0.1309, 0.6901], ["O", 0.9223, 0.7216, 0.2351], ["Dy", 0.878, 0.4826, 0.7694], ["Dy", 0.806, 0.2625, 0.5859], ["O", 0.4833, 0.7061, 0.3403], ["O", 0.6172, 0.9891, 0.8187], ["La", 0.9999, 0.7906, 0.8625], ["O", 0.1502, 0.9859, 0.6579], ["O", 0.1547, 0.1446, 0.9749], ["O", 0.3223, 0.7537, 0.6371], ["La", 0.1508, 0.6385, 0.6049], ["O", 0.241, 0.9886, 0.3883], ["Dy", 0.4281, 0.627, 0.755], ["O", 0.1689, 0.2226, 0.4285], ["Dy", 0.7034, 0.32, 0.3154], ["O", 0.4779, 0.9738, 0.3063], ["O", 0.938, 0.9909, 0.8343], ["O", 0.9724, 0.3424, 0.852], ["La", 0.899, 0.5651, 0.0981], ["O", 0.8079, 0.1696, 0.4133], ["La", 0.1317, 0.4561, 0.8971], ["Dy", 0.649, 0.5234, 0.5936], ["La", 0.8328, 0.8091, 0.4327], ["O", 0.7722, 0.5164, 0.9392], ["La", 0.6339, 0.6687, 0.9519], ["O", 0.2747, 0.3692, 0.9959], ["O", 0.5341, 0.4528, 0.2819], ["O", 0.6366, 0.6483, 0.728], ["La", 0.4159, 0.418, 0.1149], ["O", 0.2356, 0.7103, 0.4162], ["O", 0.6633, 0.151, 0.6051], ["Dy", 0.3467, 0.379, 0.6667], ["O", 0.4357, 0.7826, 0.0575], ["O", 0.466, 0.7982, 0.8209], ["O", 0.2339, 0.4737, 0.5324], ["La", 0.574, 0.1182, 0.1564], ["La", 0.08, 0.1303, 0.7837], ["O", 0.3668, 0.0494, 0.8172], ["O", 0.9361, 0.4427, 0.5946], ["Dy", 0.7748, 0.0137, 0.9189], ["O", 0.1862, 0.2991, 0.7248], ["O", 0.9866, 0.9324, 0.3585], ["Dy", 0.0968, 0.3417, 0.5476], ["O", 0.7375, 0.9443, 0.2954], ["O", 0.3915, 0.0545, 0.0596], ["La", 0.6246, 0.8538, 0.6896], ["O", 0.8178, 0.7907, 0.9646], ["O", 0.5068, 0.2648, 0.0298], ["O", 0.726, 0.3904, 0.7122], ["Dy", 0.085, 0.778, 0.315], ["O", 0.7346, 0.4047, 0.472], ["O", 0.198, 0.8225, 0.883], ["O", 0.2735, 0.5379, 0.2022], ["O", 0.7518, 0.9161, 0.5567], ["Dy", 0.8767, 0.0802, 0.262], ["O", 0.7561, 0.1961, 0.926], ["La", 0.0756, 0.0548, 0.4855], ["O", 0.2685, 0.5349, 0.7642], ["O", 0.5004, 0.5335, 0.9342], ["O", 0.0458, 0.4308, 0.3768], ["O", 0.4634, 0.2799, 0.7948], ["La", 0.6279, 0.3511, 0.8883], ["La", 0.3756, 0.8512, 0.4501], ["O", 0.0043, 0.6245, 0.7564], ["Dy", 0.8038, 0.8475, 0.139], ["La", 0.3658, 0.1586, 0.3965], ["O", 0.5693, 0.19, 0.3352], ["Dy", 0.2937, 0.8976, 0.7441], ["O", 0.4021, 0.2375, 0.5646], ["Dy", 0.476, 0.9379, 0.9415], ["Dy", 0.3432, 0.2042, 0.9362], ["O", 0.1786, 0.8449, 0.1642], ["O", 0.3214, 0.2518, 0.224], ["Dy", 0.897, 0.5239, 0.4249], ["O", 0.9941, 0.683, 0.4694], ["O", 0.9871, 0.1914, 0.608], ["O", 0.7261, 0.642, 0.4581], ["O", 0.6678, 0.707, 0.1549], ["O", 0.8731, 0.0152, 0.0872], ["O", 0.4673, 0.5232, 0.6056], ["La", 0.1324, 0.3387, 0.238], ["O", 0.6287, 0.9434, 0.0633], ["O", 0.0412, 0.1612, 0.2073], ["O", 0.4921, 0.9747, 0.573], ["La", 0.2035, 0.0443, 0.1501], ["La", 0.2471, 0.71, 0.0532], ["Dy", 0.5232, 0.8347, 0.199], ["O", 0.7681, 0.2241, 0.175], ["La", 0.3493, 0.5487, 0.3793], ["O", 0.0671, 0.6369, 0.9978], ["O", 0.7996, 0.4887, 0.2605], ["La", 0.9273, 0.2331, 0.0269]]}, "run_times": ["r²SCAN and HSE06 on the channel in our DFT code, 2 runs (3 to 12 atoms): 8 to 30 s each on 16 vCPUs (AMD EPYC, Intel Xeon).", "melt, quench and vibrations of the glass with PET-MAD, 6 runs (95 atoms): 1,650 to 1,878 s each on 4 vCPUs (AMD EPYC).", "r²SCAN relaxation of the glass in our DFT code, 6 runs (95 atoms): 185 to 616 s each on 16 vCPUs (AMD EPYC, Intel Xeon).", "levels of the glass in our DFT code, once with HSE06 and twice with dielectric-dependent PBE0, 6 runs (95 atoms): 263 to 731 s each on 16 vCPUs (AMD EPYC, Intel Xeon).", "melt and quench of the film with PET-MAD, 16 runs (117 atoms): 627 to 2,096 s each on 4 vCPUs (AMD EPYC, Intel Xeon).", "relaxation of the sheet on the film with PET-MAD and D3, 16 runs (153 atoms): 317 to 634 s each on 4 vCPUs (AMD EPYC).", "r²SCAN+rVV10 relaxation of the stack in our DFT code, 16 runs (153 atoms): 85 to 170 s each on 16 vCPUs (AMD EPYC)."]}